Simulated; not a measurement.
{"material": "amorphous SiO₂/largely crystalline HfO₂ with an oxide layer of 50% Ho and 50% Lu", "family": "dipole layers between amorphous silica and largely crystalline hafnia", "design": {"dopant": "Lu", "codopant": "Ho", "share": 50}, "added_cations_1e14_per_cm2": {"Ho": 3.63, "Lu": 3.63}, "method": "Learned potentials made this structure. NEP89 quenched the two films, and PET-MAD relaxed them, and then, with every mass set to 25 u, melted the middle of the stack at 5000 K, held it at 3200 K for 4.5 ps, cooled it to 1400 K in 9 ps and then to 100 K, and relaxed it. r²SCAN in our DFT code at 500 eV (PAW, Γ point, dipole correction) then relaxed it for up to 12 steps, towards 0.12 eV/Å. Atoms tagged 0 stayed where the potentials put them, and those tagged 2 moved as one body. The undoped stacks' and crystalline oxides' values were calculated beforehand in our DFT code, with the same PAW files. A threshold shift is the vacuum step of a blank, which is the same stack with a layer of HfO₂, less this stack's. The learned potential is poor for open 4f shells, so it melted Y in place of Ho, and only the DFT relaxation tells the two apart. There Ho is trivalent, with its 4f electrons held in the core, so their levels are left out of the gap.", "check_against_measurements": "This method missed its check: for six elements, differences between mean shifts were 0.32 V off, where 0.25 was allowed and predicting no change gives 0.44. That supports a large change's direction, and not its size. The other quantities are unchecked. No measured shift was compared for Ho. No measured shift was compared for Lu.", "limits": "There is no silicon channel, gate metal or fixed charge, and the layer was put at the interface by hand. The potentials have no explicit long-range electrostatics. PET-MAD's energies favour large dipoles more than r²SCAN's do, so it probably exaggerates differences between layers. The slab's free faces can set its gap. The melt's height is fixed by an assumed volume for each oxide, which the added thickness mostly repeats.", "note": "This is one small glass. Its step scatters from glass to glass by 0.6 to 1.2 V, depending on the layer, so only the mean of many is a prediction. A state's shares are as our DFT code divides it among the atoms, and another division would give other shares.", "caution": "Some of these results are doubtful; see the notes after them.", "zero_of_the_shifts": "The blank only adds HfO₂ to HfO₂, which should shift nothing, yet its vacuum step lies 0.26 ± 0.05 V from that of the stack with no layer, for an unknown cause. So the zero of these shifts is unsure by about that much, and those from the blank were mostly more negative than the measured ones. This layer's mean shift is negative from the blank and positive from the stack with no layer, so the calculation doesn't show which way it moves a threshold.", "threshold_shift_of_all_cells_V": {"mean": -0.219, "standard_error": 0.072, "cells": 128, "mean_from_the_stack_with_no_layer": 0.046}, "r2SCAN": {"vacuum_step_hafnia_less_silica_eV": -1.599, "slab_gap_eV": 3.519, "highest_filled_state_shares": {"Si": 0.03, "O": 0.93, "Hf": 0.0, "Lu": 0.03, "Ho": 0.01}, "lowest_empty_state_shares": {"Si": 0.0, "O": 0.51, "Hf": 0.49, "Lu": 0.0, "Ho": 0.0}, "threshold_shift_V": 0.439, "largest_force_left_eV_per_angstrom": 0.114, "dopants": {"Ho": {"effective_coordination_number": 5.47, "oxygen_bond_angstrom": 2.277, "share_of_its_oxygens_on_Si": 0.62, "share_of_its_oxygens_on_Hf": 0.52}, "Lu": {"effective_coordination_number": 4.91, "oxygen_bond_angstrom": 2.2, "share_of_its_oxygens_on_Si": 0.67, "share_of_its_oxygens_on_Hf": 0.33}}, "Si_O_Si_bridges": 38, "oxygens_on_one_Si": 20, "O_O_bonds": 0}, "structure_from_the_learned_potentials": {"cell_angstrom": [10.5, 10.5, 30.0], "elements": "Si Si O O Si O Si O Si Si O O O O O O Si O O Si O O Si O O O O O Si O O O O Si O O Si Si O O Si O Si Si O O Si Si O O O O O O Si O O O O O O O Si O O Si O Si Si O O Si O O O O O O Hf O Hf O O O Hf O O O O O O O Hf O O Hf O O O Hf O Hf Hf Hf Hf O Hf O Hf Hf O Hf O O O O O Hf O O Hf Hf O O Hf Hf O O O O O O O O O Hf Hf O O O Hf O Hf Hf Lu Lu O O Ho O Ho O O O O O Lu Ho O O O Lu O Ho", "tags": "01010000111000011101111001001111111001100001110001010110001110011110111022211112211121111122122211112122122121122121211221212111121112221121111211111111111111111111", "positions_angstrom": [[4.026, 0.804, 6.403], [4.664, 2.112, 16.12], [7.85, 9.579, 5.557], [5.584, 5.285, 9.953], [6.425, 9.243, 6.315], [7.815, 1.216, 8.771], [9.622, 6.257, 6.232], [5.628, 2.714, 9.05], [5.222, 9.267, 10.633], [6.025, 9.831, 13.305], [2.617, 1.938, 12.545], [0.784, 2.546, 5.712], [5.471, 4.987, 5.763], [0.204, 5.222, 5.532], [9.85, 6.064, 7.851], [5.415, 7.926, 9.668], [6.538, 1.576, 9.79], [8.185, 9.544, 10.183], [6.724, 6.075, 7.824], [6.321, 6.59, 9.346], [0.159, 4.683, 10.204], [5.067, 0.544, 13.103], [7.968, 4.362, 14.187], [9.876, 7.841, 5.885], [8.093, 5.905, 5.723], [6.253, 8.999, 11.936], [2.8, 4.302, 5.651], [1.184, 4.244, 7.725], [5.08, 4.665, 14.832], [5.684, 0.191, 9.951], [1.559, 6.582, 9.058], [2.324, 1.485, 9.98], [3.79, 4.41, 13.94], [4.696, 4.027, 9.396], [3.713, 3.663, 10.631], [3.598, 0.368, 7.936], [8.024, 10.09, 8.68], [1.186, 7.986, 9.853], [5.298, 8.052, 17.041], [4.524, 2.376, 6.247], [1.084, 0.961, 6.015], [5.212, 10.276, 5.931], [9.383, 9.387, 6.127], [7.352, 0.57, 15.521], [10.052, 4.738, 18.832], [1.707, 9.545, 9.442], [1.238, 4.073, 6.113], [2.177, 0.593, 8.725], [4.113, 4.438, 7.904], [3.758, 9.484, 11.188], [6.049, 7.687, 5.916], [1.425, 7.886, 11.452], [2.629, 0.649, 5.535], [7.727, 6.871, 10.108], [8.78, 8.968, 16.823], [6.734, 9.429, 7.917], [9.28, 9.691, 7.732], [1.032, 0.646, 7.603], [7.022, 2.014, 11.276], [6.315, 4.18, 13.833], [10.067, 7.937, 9.679], [10.432, 10.447, 5.434], [4.257, 4.004, 6.347], [7.527, 10.473, 13.91], [5.488, 6.173, 15.403], [8.734, 8.055, 10.554], [5.136, 3.719, 16.184], [0.467, 5.274, 8.745], [4.95, 7.774, 15.497], [8.564, 5.731, 13.568], [3.464, 7.848, 14.916], [6.55, 6.152, 6.23], [5.39, 9.791, 23.754], [7.856, 8.372, 22.412], [2.84, 9.915, 23.867], [1.106, 4.204, 12.957], [0.008, 8.077, 21.814], [0.112, 1.301, 21.873], [1.875, 2.839, 14.313], [10.363, 9.942, 23.91], [9.692, 1.368, 23.558], [2.269, 6.314, 20.168], [1.682, 9.714, 16.436], [8.183, 6.462, 20.695], [9.458, 4.706, 23.425], [2.71, 4.603, 18.335], [0.577, 1.388, 14.268], [7.447, 4.64, 18.563], [7.529, 2.764, 20.551], [10.488, 4.773, 21.701], [2.951, 6.572, 23.795], [7.88, 4.52, 22.241], [1.576, 9.147, 18.439], [0.455, 3.031, 23.704], [8.324, 6.398, 23.885], [6.611, 9.976, 22.184], [8.387, 7.417, 16.49], [7.324, 8.08, 18.856], [5.232, 5.114, 21.7], [1.578, 8.05, 15.42], [5.419, 1.316, 21.949], [5.291, 8.486, 19.323], [4.095, 8.254, 23.306], [1.784, 3.027, 22.178], [5.924, 1.852, 19.837], [2.607, 8.281, 21.892], [1.496, 9.978, 22.261], [9.726, 9.322, 15.515], [4.146, 1.068, 23.558], [10.35, 1.04, 19.81], [1.58, 7.152, 17.128], [9.517, 8.047, 23.462], [0.264, 6.458, 23.766], [5.386, 8.166, 21.52], [2.685, 4.82, 21.951], [1.49, 2.823, 16.454], [5.672, 1.758, 24.566], [3.945, 5.087, 19.982], [1.304, 0.78, 18.311], [8.542, 2.978, 24.266], [6.821, 6.346, 22.368], [2.402, 2.57, 18.277], [7.93, 0.888, 22.836], [4.294, 3.089, 19.812], [4.214, 4.955, 23.46], [8.619, 4.557, 20.212], [8.848, 10.254, 20.489], [0.32, 7.214, 14.164], [8.705, 3.141, 13.5], [3.371, 3.032, 23.629], [1.076, 9.938, 20.29], [3.433, 8.975, 18.933], [5.909, 1.221, 15.586], [5.443, 6.784, 23.742], [2.625, 1.163, 22.037], [1.578, 6.482, 22.197], [8.082, 3.065, 17.367], [5.156, 6.386, 19.147], [5.903, 4.311, 24.246], [6.004, 10.28, 20.107], [1.107, 5.868, 18.608], [9.652, 9.498, 18.083], [9.01, 8.367, 19.969], [6.732, 2.825, 23.327], [1.984, 10.491, 11.601], [1.432, 3.087, 11.103], [9.528, 2.08, 18.286], [9.104, 7.936, 12.097], [0.168, 0.923, 16.309], [3.651, 2.015, 14.886], [8.647, 7.802, 14.189], [0.115, 1.339, 11.43], [0.214, 7.597, 19.218], [5.912, 8.629, 14.459], [1.344, 2.675, 20.117], [7.434, 9.86, 16.579], [6.788, 6.359, 17.488], [4.693, 2.608, 12.572], [8.509, 1.634, 15.823], [7.973, 4.443, 15.831], [6.623, 1.997, 18.01], [8.829, 1.455, 12.439], [4.004, 1.66, 17.515], [0.205, 6.094, 12.314]]}, "structure_after_r2SCAN": {"cell_angstrom": [10.5, 10.5, 30.0], "elements": "Si Si O O Si O Si O Si Si O O O O O O Si O O Si O O Si O O O O O Si O O O O Si O O Si Si O O Si O Si Si O O Si Si O O O O O O Si O O O O O O O Si O O Si O Si Si O O Si O O O O O O Hf O Hf O O O Hf O O O O O O O Hf O O Hf O O O Hf O Hf Hf Hf Hf O Hf O Hf Hf O Hf O O O O O Hf O O Hf Hf O O Hf Hf O O O O O O O O O Hf Hf O O O Hf O Hf Hf Lu Lu O O Ho O Ho O O O O O Lu Ho O O O Lu O Ho", "tags": "01010000111000011101111001001111111001100001110001010110001110011110111022211112211121111122122211112122122121122121211221212111121112221121111211111111111111111111", "positions_angstrom": [[4.026, 0.804, 6.403], [4.725, 2.011, 16.091], [7.85, 9.579, 5.557], [5.594, 5.28, 9.954], [6.425, 9.243, 6.315], [7.815, 1.216, 8.771], [9.622, 6.257, 6.232], [5.628, 2.714, 9.05], [5.21, 9.246, 10.605], [6.049, 9.765, 13.265], [2.689, 1.923, 12.51], [0.784, 2.546, 5.712], [5.471, 4.987, 5.763], [0.204, 5.222, 5.532], [9.85, 6.064, 7.851], [5.393, 7.92, 9.627], [6.519, 1.563, 9.764], [8.217, 9.571, 10.196], [6.724, 6.075, 7.824], [6.319, 6.589, 9.339], [0.173, 4.681, 10.21], [5.148, 0.525, 13.072], [8.017, 4.284, 14.104], [9.876, 7.841, 5.885], [8.093, 5.905, 5.723], [6.255, 8.952, 11.886], [2.8, 4.302, 5.651], [1.184, 4.244, 7.725], [5.141, 4.581, 14.793], [5.676, 0.176, 9.935], [1.559, 6.578, 9.056], [2.342, 1.471, 9.983], [3.839, 4.301, 13.923], [4.703, 4.031, 9.389], [3.727, 3.654, 10.624], [3.598, 0.368, 7.936], [8.024, 10.09, 8.68], [1.189, 7.977, 9.862], [5.313, 8.004, 16.991], [4.524, 2.376, 6.247], [1.084, 0.961, 6.015], [5.212, 10.276, 5.931], [9.383, 9.387, 6.127], [7.408, 0.46, 15.466], [10.061, 4.741, 18.818], [1.708, 9.536, 9.447], [1.238, 4.073, 6.113], [2.177, 0.593, 8.725], [4.113, 4.438, 7.904], [3.757, 9.463, 11.189], [6.049, 7.687, 5.916], [1.418, 7.853, 11.462], [2.629, 0.649, 5.535], [7.716, 6.897, 10.107], [8.9, 8.877, 16.766], [6.734, 9.429, 7.917], [9.28, 9.691, 7.732], [1.032, 0.646, 7.603], [6.968, 2.019, 11.257], [6.362, 4.129, 13.766], [10.068, 7.922, 9.697], [10.432, 10.447, 5.434], [4.257, 4.004, 6.347], [7.571, 10.367, 13.866], [5.49, 6.104, 15.367], [8.734, 8.062, 10.564], [5.246, 3.61, 16.127], [0.467, 5.274, 8.745], [4.941, 7.712, 15.453], [8.612, 5.652, 13.476], [3.439, 7.803, 14.916], [6.55, 6.152, 6.23], [5.352, 9.744, 23.7], [7.818, 8.325, 22.358], [2.803, 9.868, 23.814], [1.137, 4.171, 12.953], [-0.031, 8.031, 21.762], [0.074, 1.263, 21.822], [1.947, 2.776, 14.278], [10.326, 9.896, 23.857], [9.654, 1.321, 23.504], [2.249, 6.27, 20.109], [1.746, 9.726, 16.413], [8.167, 6.406, 20.65], [9.421, 4.659, 23.371], [2.692, 4.578, 18.266], [0.712, 1.257, 14.235], [7.468, 4.577, 18.487], [7.451, 2.729, 20.519], [10.453, 4.724, 21.658], [2.914, 6.525, 23.741], [7.842, 4.473, 22.187], [1.597, 9.124, 18.388], [0.418, 2.984, 23.65], [8.287, 6.351, 23.832], [6.574, 9.929, 22.131], [8.504, 7.318, 16.491], [7.338, 8.026, 18.816], [5.192, 5.066, 21.65], [1.536, 8.082, 15.359], [5.382, 1.269, 21.895], [5.304, 8.437, 19.264], [4.057, 8.207, 23.252], [1.747, 2.98, 22.125], [5.882, 1.795, 19.773], [2.57, 8.234, 21.838], [1.459, 9.931, 22.207], [9.873, 9.198, 15.466], [4.109, 1.021, 23.505], [10.346, 1.011, 19.75], [1.536, 7.174, 17.056], [9.479, 8.0, 23.409], [0.227, 6.411, 23.713], [5.35, 8.118, 21.464], [2.648, 4.772, 21.897], [1.528, 2.772, 16.404], [5.635, 1.711, 24.512], [3.916, 5.057, 19.921], [1.313, 0.767, 18.272], [8.505, 2.931, 24.213], [6.783, 6.299, 22.314], [2.422, 2.536, 18.238], [7.893, 0.841, 22.783], [4.258, 3.055, 19.753], [4.177, 4.908, 23.406], [8.6, 4.51, 20.158], [8.856, 10.206, 20.428], [0.32, 7.119, 14.131], [8.739, 3.04, 13.44], [3.333, 2.985, 23.575], [1.076, 9.908, 20.242], [3.447, 8.941, 18.906], [5.952, 1.071, 15.599], [5.406, 6.737, 23.688], [2.587, 1.116, 21.983], [1.54, 6.435, 22.143], [8.074, 2.993, 17.287], [5.167, 6.33, 19.105], [5.865, 4.264, 24.192], [6.004, 10.227, 20.054], [1.098, 5.86, 18.528], [9.714, 9.484, 18.025], [9.019, 8.323, 19.934], [6.694, 2.778, 23.273], [1.982, 10.479, 11.631], [1.475, 3.09, 11.081], [9.534, 2.087, 18.247], [9.104, 7.946, 12.109], [0.228, 0.888, 16.264], [3.707, 1.922, 14.87], [8.7, 7.695, 14.172], [0.136, 1.336, 11.415], [0.221, 7.569, 19.183], [5.894, 8.564, 14.408], [1.334, 2.643, 20.074], [7.539, 9.718, 16.475], [6.82, 6.325, 17.442], [4.755, 2.566, 12.517], [8.557, 1.528, 15.78], [8.04, 4.369, 15.744], [6.643, 1.916, 17.976], [8.793, 1.379, 12.312], [4.036, 1.614, 17.496], [0.204, 6.038, 12.283]]}, "notes_on_the_results": {"known_limit": "Where our DFT code holds a lanthanide's 4f shell in the core, it uses pslibrary's PAW files with an added f projector. That projector was set by agreement with VASP, so a repeat in VASP isn't wholly independent. "}, "run_times": ["melt and quench of 2 cells with the learned potential PET-MAD, 64 runs (164 atoms): 3,390 to 8,119 s each on 4 vCPUs (AMD EPYC).", "r²SCAN relaxation in our DFT code, 128 runs (164 atoms): 139 to 1,400 s each on 16 vCPUs (AMD EPYC, Intel Xeon).", "HSE06 single point in our DFT code, 4 runs (164 atoms): 642 to 1,086 s each on 16 vCPUs (AMD EPYC, Intel Xeon)."]}